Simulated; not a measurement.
{"formula": "ScHfN2", "space_group": "P4/mmm", "property": "surface energy and work function", "of": {"face": "(1 0 0)", "termination": "half a plane of HfN, with ScN at 1.59 Å beneath it as cut"}, "method": {"name": "r²SCAN on a slab", "program": "dft", "known_error": "In our r²SCAN tests, work functions were 0.2 eV too low on average and up to 0.7 (37 faces of 16 crystals), and five elements' mean surface energies within 21% of measurement; compounds' are untested."}, "notes": ["The surface stress is rough: in our test on one face of a metal, it went from 0.8 to 1.9 N/m with the mesh and the thickness.", "The cut leaves half of one plane on each side, and a face that ends in a whole plane can have very different values.", "The slab is bare and stoichiometric. A learned potential (PET-OMat) chose its cut and starting positions, from which r²SCAN relaxed it. A reconstruction may have been missed, and no other thickness was tried.", "The values leave out spin–orbit coupling."], "values": {"surface_energy_J_per_m2": 2.39, "work_function_eV": 2.09, "tensile_surface_stress_averaged_over_directions_N_per_m": 1.5, "outer_atoms_move_out_from_slab_middle_A": {"Hf": -0.24, "N": -0.09}}, "structure": {"cell": {"a": 3.187, "c": 4.494}, "sites": [["Sc", "1a", 0, 0, 0], ["Hf", "1d", 0.5, 0.5, 0.5], ["N", "1b", 0, 0, 0.5], ["N", "1c", 0.5, 0.5, 0]], "relaxed_in": "r²SCAN", "starting_structure": "a calculated one from the Open Quantum Materials Database", "slab": {"atoms": 40, "thickness_A": 15.9, "surface_cell": {"a": 4.49, "b": 6.37, "gamma": 90.0}}}, "ground_state": {"method": "r²SCAN", "program": "dft", "energy_above_hull_meV_per_atom": 0, "magnetic_order": "none"}, "notes_on_the_results": {"notes": ["The cut breaks 27.9 Sc–Hf (3.18 Å), 14.0 Hf–Hf (3.19 Å), 14.0 Hf–N (2.25 Å), 14.0 Sc–N (2.25 Å) and 7.0 Sc–Sc (3.19 Å) bonds per nm², for the two new faces together."]}, "run_times": {"this_property": ["The learned potential PET-OMat, first guess at the structure, which DFT may not use (4 atoms): 9 s on 4 vCPUs (AMD EPYC).", "The learned potential PET-OMat, screening and relaxations of candidate slabs, 3 runs (at most 112 atoms): from 25 s (1 face) to 1.8 min (13 faces) on 16 vCPUs (AMD EPYC), summing to 2.8 min.", "r²SCAN relaxation in a fixed cell, 3 runs (cell with vacuum): from 12 s (12 atoms, 144 k-points, 5 steps) to 44 s (40 atoms, 54 k-points, 6 steps) on 16 vCPUs (AMD EPYC), summing to 84 s.", "r²SCAN single point, 3 runs: from 8 s (8 atoms, 2,457 k-points) to 49 s (40 atoms, 117 k-points, cell with vacuum) on 16 vCPUs (AMD EPYC), summing to 85 s.", "r²SCAN single point, 3 runs: from 11 s (4 atoms, 4,335 k-points) to 30 s (4 atoms, 4,524 k-points) on 4 vCPUs (AMD EPYC), summing to 68 s.", "Together these used 95 vCPU-minutes.", "These runs were for 3 cuts of its faces together."]}}